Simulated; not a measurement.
{"material": "amorphous Si₃₁C₂₈H₂₆N₁₅ at 2.413 g/cm³", "family": "covalent amorphous films", "design": {"base": "C", "second": "H", "second_percent": 26, "third": "N", "third_percent": 15, "fourth": "Si", "fourth_percent": 31, "packing": 95}, "nominal_atomic_percent": {"C": 28.0, "H": 26.0, "N": 15.0, "Si": 31.0}, "method": "One cell of this glass, which learned potentials quenched from the melt and DFT then relaxed. One cell's values scatter about the glass's. Springs hindered gas molecules from forming while it was hot, and where there is Si they also hinder any O from bonding to C or H. The density is an input. So fast a quench leaves far more dangling bonds than a real film has, and the composition may really crystallise or unmix. VASP then calculated the cells in r²SCAN+rVV10 at one k-point, without spin. A cell counts as relaxed if no force is over 0.15 eV/Å. A learned potential proposes how the ions follow a strain or a field, and directions in which it slides are pinned. That can leave one cell's modulus a fifth too high. The moduli are Voigt's averages, an upper bound. Neighbours are counted within 0.4 Å of the sum of their covalent radii but not across four-membered rings, and their means are over the atoms other than hydrogen. The mean bond length averages each kind of bond's median, and leaves out bonds to hydrogen. The formation energy is from the elements' crystals and molecules, whose runs had their own cutoff and k-meshes, with no correction. The electrons' responses are plain r²SCAN's. The spectrum is of independent electrons on a finer mesh, with the empty bands raised by HSE06's shift. The index is at 633 nm, from ε∞ in a finite field, with that spectrum's dispersion. A defect's absorption can pull a cell's index below √ε∞.", "check_against_measurements": {"summary": "Against measurements on deposited films, at their measured densities, this method's mean error, and its root-mean-square error in a change, were: Young's modulus 15% high and 31% (9 cases, and 4 with no value); index 31% high and 76% (10 cases, and 7 with no value); dielectric constant κ 4% low and 23% (13 cases, and 1 with no value). Over amorphous materials of all sorts, they were 1% high and 2% for 50 bond lengths, and 1% high and 13% for 53 coordination numbers. The index did no better than predicting no change. No formation energy or thermal conductivity was compared.", "properties": {"Young's modulus": {"bar": "missed, with an error in a change of 31%, against a bar of 22% and 143% for predicting no change", "least_change_taken_as_resolved": "37%"}, "dielectric constant κ": {"bar": "missed, with an error in a change of 23%, against a bar of 15% and 40% for predicting no change", "least_change_taken_as_resolved": "27%"}, "mean bond length": {"bar": "missed, with an error in a change of 2.7% among films, against a bar of 2% and 22% for predicting no change", "least_change_taken_as_resolved": "4%"}, "mean coordination number": {"bar": "missed, with an error in a change of 13% (15% among films), against a bar of 10% and 69% for predicting no change", "least_change_taken_as_resolved": "17%"}}, "failed": {"refractive index": "an error in a change of 76%, against a bar of 3.5% and 18% for predicting no change"}}, "atoms_in_the_cell": {"C": 34, "H": 32, "N": 18, "Si": 38}, "density_g_per_cm3": 2.413, "youngs_modulus_gpa": 172.525, "mean_coordination": 3.756, "mean_bond_length_angstrom": 1.84, "formation_energy_ev_per_atom": -0.239, "pressure_gpa": -2.433, "static_dielectric_constant": 8.429, "refractive_index": 2.24, "bulk_modulus_gpa": 107.356, "shear_modulus_gpa": 70.009, "electronic_dielectric_constant": 5.331, "hse06_gap_between_levels_at_gamma_ev": 0.912, "failures": [], "structure_from_the_learned_potential": {"cubic_cell_side_angstrom": 10.659, "positions_angstrom": {"C": [[4.734, 5.564, 1.238], [7.468, 7.363, 5.334], [5.692, 7.808, 2.709], [6.162, 8.032, 8.399], [5.954, 10.168, 10.646], [3.041, 2.515, 0.693], [8.901, 6.694, 8.447], [0.627, 1.044, 1.528], [3.14, 0.4, 2.817], [6.843, 1.963, 4.873], [5.369, 9.191, 3.063], [9.302, 2.927, 5.953], [3.832, 5.661, 4.204], [8.999, 2.256, 2.937], [0.397, 8.289, 6.593], [6.42, 4.966, 7.638], [1.322, 2.265, 7.489], [9.475, 8.299, 3.081], [7.343, 4.24, 1.446], [6.153, 1.016, 5.499], [6.993, 7.357, 2.264], [3.497, 2.952, 3.753], [1.524, 3.19, 8.786], [10.291, 0.203, 1.142], [0.964, 9.758, 6.394], [7.678, 10.556, 8.312], [0.926, 4.079, 2.473], [9.051, 5.344, 3.511], [6.43, 3.288, 4.227], [2.791, 7.959, 2.245], [0.83, 1.595, 4.486], [1.267, 4.624, 5.449], [0.026, 9.118, 3.469], [0.536, 3.208, 9.987]], "H": [[0.289, 9.704, 2.595], [0.711, 6.211, 8.904], [9.633, 5.154, 4.423], [1.567, 4.221, 8.419], [8.186, 10.129, 7.444], [4.616, 4.517, 1.542], [0.182, 2.203, 10.197], [6.749, 0.368, 7.963], [5.894, 9.555, 3.965], [9.157, 2.252, 8.54], [0.581, 7.963, 7.618], [9.211, 0.298, 5.027], [8.066, 7.014, 6.173], [6.797, 4.042, 8.09], [8.196, 4.138, 0.772], [8.905, 2.586, 6.905], [10.313, 3.824, 9.803], [6.827, 5.007, 6.622], [8.862, 3.911, 5.791], [2.045, 4.652, 6.219], [5.103, 1.044, 5.702], [9.975, 8.32, 6.453], [6.665, 0.113, 5.815], [6.616, 3.5, 1.124], [5.8, 2.393, 9.823], [6.011, 2.907, 3.283], [9.248, 7.581, 7.93], [6.486, 6.888, 5.381], [9.447, 5.837, 8.046], [7.324, 8.439, 5.449], [4.931, 9.964, 10.334], [6.344, 8.436, 7.392]], "N": [[3.817, 1.531, 8.558], [3.46, 8.722, 5.039], [5.636, 1.452, 1.697], [3.219, 0.798, 5.832], [7.7, 10.306, 2.165], [4.038, 6.568, 7.143], [8.703, 8.636, 10.641], [2.051, 5.456, 0.284], [10.289, 10.632, 9.136], [3.591, 7.44, 9.911], [10.002, 6.023, 0.578], [8.072, 1.443, 0.068], [4.055, 4.503, 9.217], [2.838, 10.181, 10.621], [4.12, 3.588, 6.492], [0.921, 8.225, 10.549], [3.561, 9.375, 7.836], [7.192, 6.286, 10.294]], "Si": [[3.346, 6.95, 5.539], [8.682, 0.943, 1.627], [8.277, 8.72, 1.827], [6.329, 1.366, 0.053], [8.848, 0.994, 9.204], [2.967, 10.648, 8.907], [10.474, 5.666, 2.3], [1.045, 7.518, 3.159], [10.362, 9.508, 10.479], [6.558, 5.865, 1.141], [2.363, 0.748, 1.12], [4.084, 2.031, 2.211], [7.954, 3.883, 3.111], [8.811, 6.823, 10.289], [3.563, 9.303, 3.325], [2.607, 8.471, 0.353], [7.056, 6.425, 8.57], [8.313, 7.038, 3.726], [2.876, 9.789, 6.262], [4.284, 7.866, 8.342], [1.601, 3.814, 0.783], [0.909, 0.374, 7.971], [8.63, 1.763, 4.676], [4.572, 4.898, 7.602], [1.118, 6.739, 5.413], [4.657, 3.942, 4.789], [4.196, 6.658, 2.623], [0.2, 2.357, 2.857], [2.272, 4.425, 3.844], [3.665, 5.746, 10.415], [3.199, 2.093, 7.001], [0.244, 10.45, 4.834], [6.033, 10.394, 1.842], [7.071, 9.266, 9.505], [0.488, 2.933, 5.926], [2.653, 1.395, 4.287], [3.282, 2.902, 9.528], [0.78, 6.463, 10.345]]}}, "structure_relaxed_by_dft": {"cubic_cell_side_angstrom": 10.659, "positions_angstrom": {"C": [[4.739, 5.52, 1.258], [7.565, 7.432, 5.345], [5.654, 7.804, 2.611], [6.16, 8.036, 8.394], [5.975, 10.175, 10.657], [3.043, 2.502, 0.694], [8.904, 6.641, 8.447], [0.625, 1.028, 1.515], [3.119, 0.404, 2.815], [6.814, 1.963, 4.859], [5.366, 9.203, 3.068], [9.273, 2.97, 5.975], [3.786, 5.652, 4.204], [8.99, 2.24, 2.959], [0.384, 8.292, 6.609], [6.397, 4.98, 7.588], [1.319, 2.27, 7.493], [9.595, 8.276, 3.043], [7.352, 4.245, 1.44], [6.129, 0.962, 5.411], [7.08, 7.322, 2.3], [3.474, 2.953, 3.76], [1.516, 3.194, 8.788], [10.293, 0.184, 1.146], [0.954, 9.77, 6.414], [7.662, 10.574, 8.301], [0.933, 4.057, 2.478], [9.085, 5.326, 3.511], [6.414, 3.296, 4.22], [2.749, 7.95, 2.256], [0.82, 1.629, 4.521], [1.235, 4.661, 5.479], [0.069, 9.211, 3.511], [0.537, 3.186, 9.995]], "H": [[0.353, 9.81, 2.651], [0.714, 6.209, 8.879], [9.694, 5.107, 4.399], [1.543, 4.228, 8.42], [8.167, 10.151, 7.425], [4.618, 4.462, 1.535], [0.221, 2.168, 10.213], [6.716, 0.368, 7.969], [5.839, 9.517, 4.024], [9.179, 2.268, 8.537], [0.595, 7.963, 7.633], [9.149, 0.34, 5.127], [8.065, 6.965, 6.191], [6.803, 4.046, 8.002], [8.22, 4.162, 0.779], [8.875, 2.621, 6.929], [10.292, 3.78, 9.825], [6.779, 5.078, 6.563], [8.835, 3.96, 5.816], [2.031, 4.671, 6.238], [5.069, 0.933, 5.579], [9.957, 8.333, 6.496], [6.668, 0.066, 5.716], [6.623, 3.516, 1.099], [5.83, 2.392, 9.8], [5.999, 2.941, 3.259], [9.281, 7.503, 7.912], [6.514, 7.114, 5.314], [9.402, 5.738, 8.082], [7.574, 8.519, 5.489], [4.942, 9.949, 10.406], [6.347, 8.419, 7.378]], "N": [[3.816, 1.528, 8.568], [3.437, 8.716, 5.046], [5.647, 1.463, 1.7], [3.217, 0.792, 5.838], [7.729, 10.277, 2.184], [4.009, 6.57, 7.135], [8.694, 8.641, 10.575], [2.05, 5.435, 0.267], [10.288, 10.647, 9.136], [3.594, 7.423, 9.912], [10.003, 6.009, 0.558], [8.086, 1.419, 0.074], [4.053, 4.505, 9.215], [2.867, 10.171, 10.631], [4.086, 3.587, 6.49], [0.933, 8.224, 10.537], [3.542, 9.372, 7.846], [7.17, 6.274, 10.28]], "Si": [[3.31, 6.951, 5.519], [8.684, 0.924, 1.643], [8.306, 8.684, 1.84], [6.33, 1.364, 0.064], [8.835, 1.008, 9.2], [2.968, 10.642, 8.924], [10.498, 5.642, 2.281], [0.954, 7.525, 3.148], [10.357, 9.488, 10.466], [6.559, 5.895, 1.166], [2.364, 0.735, 1.122], [4.089, 2.014, 2.225], [7.968, 3.889, 3.107], [8.79, 6.814, 10.289], [3.568, 9.286, 3.319], [2.627, 8.448, 0.388], [7.044, 6.416, 8.559], [8.358, 7.044, 3.711], [2.867, 9.782, 6.26], [4.278, 7.862, 8.343], [1.607, 3.803, 0.791], [0.902, 0.372, 7.961], [8.613, 1.785, 4.711], [4.548, 4.901, 7.592], [1.067, 6.755, 5.413], [4.635, 3.958, 4.777], [4.246, 6.693, 2.611], [0.191, 2.344, 2.871], [2.256, 4.436, 3.855], [3.68, 5.738, 10.439], [3.204, 2.087, 7.0], [0.246, 10.486, 4.853], [6.047, 10.378, 1.872], [7.08, 9.268, 9.51], [0.463, 2.967, 5.949], [2.641, 1.397, 4.288], [3.298, 2.905, 9.542], [0.786, 6.455, 10.329]]}}, "run_times": ["melt and quenches on learned NEPs in LAMMPS, and an anneal on PET-MAD-S 1.6, 6 runs (121 to 123 atoms): 6,033 to 8,144 s each on 4 vCPUs (AMD EPYC).", "r²SCAN+rVV10 relaxation in VASP, 6 runs (121 to 123 atoms): 543 to 1,271 s each on 16 vCPUs (AMD EPYC, Intel Xeon).", "r²SCAN response to a field in VASP, 4 runs (121 to 122 atoms): 993 to 2,095 s each on 16 vCPUs (AMD EPYC, Intel Xeon).", "r²SCAN+rVV10 force constants in VASP, 4 runs (121 to 122 atoms): 370 to 840 s each on 16 vCPUs (AMD EPYC, Intel Xeon).", "r²SCAN+rVV10 elastic constants in VASP, 6 runs (121 to 123 atoms): 774 to 1,353 s each on 16 vCPUs (AMD EPYC, Intel Xeon).", "HSE06 levels in VASP, 4 runs (121 to 122 atoms): 110 to 237 s each on 16 vCPUs (AMD EPYC).", "r²SCAN optical spectrum in VASP, 4 runs (121 to 122 atoms): 387 to 707 s each on 16 vCPUs (AMD EPYC, Intel Xeon)."]}